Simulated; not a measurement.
{"formula": "Ba8Rh2Pt", "space_group": "C2/m", "property": "one free layer's structure and bands, and the energy to peel it off the crystal", "method": {"name": "r²SCAN+rVV10", "program": "dft", "known_error": "In our tests its exfoliation energies lay within the wide scatter of measurements for three crystals and 35% under the one measurement for a fourth, and of gapless layers only graphene has been compared, whose work function it put 0.3 eV too low."}, "notes": ["The layer's values leave out spin–orbit coupling.", "The layer was relaxed with about 14 Å of vacuum between its images, keeping its symmetry, and wasn't tested for distortions or unstable vibrations. Its cell is converged to about 0.3% by its stress, with any steps made between relaxations in fixed cells.", "The space group and the ground state are the bulk crystal's, as are the sizes of the errors in the later notes, though their warnings about the method hold for the layer too."], "caution": "Some of these results are doubtful; see the notes after them.", "structure": {"free_layer": {"layer_group_in_its_standard_setting": "c2/m11", "cell": {"a": 8.677, "b": 8.677, "gamma": 116.24}, "columns": ["element", "x", "y", "height_Å"], "atoms": [["Ba", 0.1325, 0.8675, -2.294], ["Ba", 0.6097, 0.3903, -2.174], ["Ba", 0.0946, 0.3668, -1.248], ["Ba", 0.6332, 0.9054, -1.248], ["Ba", 0.3668, 0.0946, 1.248], ["Ba", 0.9054, 0.6332, 1.248], ["Ba", 0.3903, 0.6097, 2.174], ["Ba", 0.8675, 0.1325, 2.294], ["Rh", 0.7269, 0.2731, -0.146], ["Rh", 0.2731, 0.7269, 0.146], ["Pt", 0.0, 0.0, 0.0]], "relaxed_in": "r²SCAN+rVV10"}, "bulk_crystal": {"cell": {"a": 14.749, "b": 9.037, "c": 7.65, "beta": 90.92}, "sites": [["Ba", "4i", 0.1347, 0, 0.3019], ["Ba", "4i", 0.3832, 0, 0.7002], ["Ba", "8j", 0.1343, 0.2339, 0.8351], ["Rh", "4i", 0.2734, 0, 0.9766], ["Pt", "2a", 0, 0, 0]], "relaxed_in": "r²SCAN+rVV10", "starting_structure": "a calculated one from the Alexandria database"}}, "values": {"exfoliation_energy_meV_per_Å2": 36.6, "exfoliation_energy_meV_per_atom": 222, "layer_band_gap_eV": 0.0, "layer_states_at_fermi_level_per_eV_per_atom": 0.79, "layer_work_function_eV": 2.53, "layer_magnetic_order": "none", "layer_thickness_between_outermost_nuclei_Å": 4.59, "layer_strain_when_freed_percent": {"least": -0.1, "greatest": 1.4}, "layer_spacing_in_the_crystal_Å": 7.65, "shortest_contact_between_layers_Å": 4.59}, "ground_state": {"method": "r²SCAN+rVV10", "program": "dft", "energy_above_hull_meV_per_atom": 40, "magnetic_order": "none"}, "notes_on_the_results": {"notes": ["Those differ slightly, which adds to the error of any difference between the runs, and can by itself fail a check.", "The shortest contact between the crystal's layers is Ba–Ba, which may be partly a chemical bond, unlike those in the van der Waals crystals of our tests."]}, "run_times": {"this_property": ["r²SCAN+rVV10 single point, 7 runs (11 atoms, 441 k-points): 25 to 57 s each on 16 vCPUs (AMD EPYC), summing to 5.5 min.", "r²SCAN+rVV10 single point, 4 runs (11 atoms, 49 k-points, cell with vacuum): from 38 s to 2.5 min (spin-polarised) on 16 vCPUs (AMD EPYC), summing to 6.0 min.", "r²SCAN+rVV10 relaxation in a fixed cell, 4 runs (11 atoms, 49 k-points, cell with vacuum): from 1.7 min (4 steps) to 3.2 min (6 steps) on 16 vCPUs (AMD EPYC), summing to 9.9 min.", "r²SCAN+rVV10 single point with band energies (11 atoms, 49 k-points, bands at 77 k-points, cell with vacuum): 87 s on 16 vCPUs (AMD EPYC).", "Together these used 6.1 vCPU-hours."]}}